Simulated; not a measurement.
{"formula": "Pt3AgB", "space_group": "C2/m", "property": "Bader charges", "method": {"name": "r²SCAN, with Bader's analysis of the density", "program": "our DFT code", "known_error": "In our tests on over 100 crystals, our DFT code's and VASP's mean charges of an element differed by 0.01 e in the median, and by about 0.3 e at most, in perchlorates, where our DFT code's match a calculation with all the electrons."}, "notes": ["A Bader charge is not an oxidation state: in a salt it's usually smaller, and in an alloy it also counts how the atoms share the space.", "Our own script averages the atoms' charges, and gives any maximum of the density on a bond between two like atoms of a non-metal or metalloid to those atoms.", "Electrons between the atoms, as in an electride, count as an atom's unless the density has a maximum there.", "The values leave out spin–orbit coupling."], "values": {"mean_charges_e": {"Pt": -0.27, "Ag": 0.29, "B": 0.51}, "mean_basin_volumes_Å3": {"Pt": 17.0, "Ag": 15.7, "B": 5.8}}, "structure": {"cell": {"a": 9.721, "b": 5.686, "c": 5.48, "beta": 106.94}, "sites": [["Pt", "4i", 0.0399, 0, 0.269], ["Pt", "8j", 0.2128, 0.246, 0.7306], ["Ag", "4i", 0.4633, 0, 0.7319], ["B", "4i", 0.1689, 0, 0.0015]], "relaxed_in": "r²SCAN", "starting_structure": "a calculated one from the Alexandria database"}, "ground_state": {"method": "r²SCAN", "program": "our DFT code", "energy_above_hull_meV_per_atom": 0, "magnetic_order": "none"}, "run_times": {"this_property": ["Our DFT code, r²SCAN single point with Bader charges (10 atoms, 675 k-points): 13 s on 16 vCPUs (AMD EPYC)."]}}